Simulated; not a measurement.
{"formula": "Y2Ni3PdP4", "space_group": "P-4m2", "property": "plasma frequency and Fermi velocity", "method": {"name": "r²SCAN", "program": "The DFT code and BoltzTraP2 26.3.1", "known_error": "In our tests on 28 metals, its plasma frequencies missed the measured ones by 13% in the median and were mostly too high, most of all in the magnets Fe and FeSn, at 1.7 and 2.6 times the measured."}, "notes": ["BoltzTraP2 interpolated the bands from 324 irreducible k-points. The sums over the Fermi surface are at 300 K, without spin–orbit coupling. The plasma frequency is Drude's, unscreened. All electrons are taken to have one mean free path λ, which isn't calculated. Correlations that make electrons heavier are left out."], "values": {"plasma_frequency_eV": 3.86, "rms_fermi_velocity_1e5_m_per_s": 5.22, "resistivity_times_mean_free_path_1e-16_ohm_m2": 18.3, "lowest_plasma_frequency_eV": 2.88, "highest_plasma_frequency_eV": 4.26, "resistivity_times_mean_free_path_along_best_axis_1e-16_ohm_m2": 14.5, "resistivity_times_mean_free_path_along_worst_axis_1e-16_ohm_m2": 37.6}, "structure": {"cell": {"a": 4.036, "c": 9.108}, "sites": [["Y", "2g", 0, 0.5, 0.2593], ["Ni", "1a", 0, 0, 0], ["Ni", "2g", 0, 0.5, 0.6116], ["Pd", "1b", 0.5, 0.5, 0], ["P", "1c", 0.5, 0.5, 0.5], ["P", "1d", 0, 0, 0.5], ["P", "2g", 0, 0.5, 0.8583]], "relaxed_in": "r²SCAN", "starting_structure": "a calculated one from the Alexandria database"}, "ground_state": {"method": "r²SCAN", "program": "dft", "energy_above_hull_meV_per_atom": 45, "magnetic_order": "none"}, "notes_on_the_results": {"notes": ["The plasma frequency is 4.26 eV in the ab plane and 2.88 along c, with a root mean square of 3.86. On their own k-mesh, these sums have 0.31 states per eV and atom at the Fermi level.", "The resistivity times λ is 14.5 × 10⁻¹⁶ Ω m² in the ab plane and 37.6 along c, with a harmonic mean of 18.3."]}, "run_times": {"this_property": ["r²SCAN single point with band energies (10 atoms, 294 k-points, bands at 60 k-points): 19 s on 4 vCPUs (AMD EPYC).", "r²SCAN single point with band energies, 4 runs (10 atoms, 294 k-points): from 9 s (bands at 135 k-points) to 25 s (bands at 320 k-points) on 16 vCPUs (AMD EPYC), summing to 68 s.", "BoltzTraP2, band interpolation and Boltzmann transport, 3 runs (10 atoms): from 4 s (5 bands, 60 irreducible k-points) to 6 s (6 bands, 324 irreducible k-points) on 4 vCPUs (AMD EPYC), summing to 14 s.", "Together these used 20 vCPU-minutes."]}}